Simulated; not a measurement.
{"film": "amorphous Ga–Zn oxide (Ga:Zn = 2:1)", "defect": "an oxygen vacancy", "method": "Plane-wave PAW DFT in VASP 6.6.1, with the potentials In_d, Ga_d_GW, Zn, O and H, at 450 eV, in a periodic amorphous cell of about 72 metal atoms, made self-consistent at the one k-point (¼, ¼, ¼). Each run begins with a rough one in PBEsol, which in a charged cell gives a BRMIX warning, as it starts from neutral atoms. Every run is a single point at a structure that r²SCAN relaxed in our DFT code, in a cell that a learned potential had quenched. A defect's structure is a minimum from a search about one site. It needn't be the lowest there, nor its charge the stable one. The cell has one defect for about 100 O, and a uniform background cancels any charge. Its O are matched to the perfect film's by the least movement, which also names any vacant site, and a distance from the defect is from the nearest of that site and its H. r²SCAN and LAK are meta-GGAs, and HSE06 is a screened hybrid. A shift is a core electron's binding energy, as XPS sees it, less its element's mean in the perfect cell. An initial-state shift has no hole, and is that of the depth of r²SCAN's 1s level, for the metals too. A shift with the hole comes from the cost in total energy of taking an electron from one atom's O 1s, In 3d, Ga 2p or Zn 2p shell and out of the cell, while the valence electrons relax, without spin, and the atoms and the other core electrons are held. That cost less the 1s level's depth is set against its mean over eight O, or two atoms of that metal, drawn at random from the perfect cell, and the difference is added to the initial-state shift. A defect's cell is aligned with the perfect one on the levels of the half of the atoms that lie furthest from the defect. The atoms described are any hydroxyl's O, the nearest metal to any H on metal and, where electrons are trapped, the nearby metal or pair of metals whose spheres gain most s electrons in r²SCAN. Beside an H, those must also match the metals that hold the electrons in our DFT code. If that leaves no O or no metal, the most changed one is added, which is that within 4 Å whose 1s level the defect moves most, up or down. In, Ga and Zn count as bonded to O within 2.65, 2.35 and 2.5 Å, and to H within 2.45, 2.2 and 2.25, and H to O within 1.3.", "film's_making": "The film is modelled by 8 cubic, periodic and stoichiometric cells of 168 atoms, with no surface and no hydrogen of their own. A learned potential cooled each from a melt, at 10 K/ps from 1,900 to 700 K, at no pressure. r²SCAN relaxed the cells to zero pressure, though a cube keeps a shear stress of about 1 GPa, and aged them: it put a vacancy (neutral, and +2) or a proton at each O, or a hydride beside each metal atom, relaxed, undid that and relaxed again, and kept any form that was over 0.04 eV lower with no O–O or metal–metal bond. A wider search can still find lower ones. A sputtered or ALD film isn't made so, and its structure may differ.", "known_errors": "An initial-state shift can have the wrong sign beside a defect: in our first 450 or so defects, r²SCAN's hole added 0.4 to 1.0 eV at a hydroxyl, and took 0.3 to 1.0 eV from a metal with trapped electrons, 0.2 ± 0.1 from a hydride's metal and 0.1 ± 0.2 from an O beside a vacancy. Beside a charged defect that was alone, with no free carriers, the shifts would be roughly 0.2 eV higher for each positive charge and lower for each negative one, which can be 100% of them, and that isn't added. The few drawn atoms leave the zero of the shifts with a hole unsure by about 0.04 eV, or 8% of a shift of 0.5 eV. In five defects' cells, a cutoff of 600 eV or four k-points moved r²SCAN's shifts by at most 0.01 eV, or 2% of their mean size. Between gases, such shifts were within about 5% of those of PySCF with all electrons, though each metal had only two or three gases. No larger cell was tried, and no second code has repeated a film.", "lab_check": "Against hydroxyls' measured O 1s shifts in eight crystalline hydroxides and oxyhydroxides, r²SCAN's were 14% (0.16 eV) off on average, mostly too small, which passes our bar of 25%. LAK's and HSE06's were 12% off. In amorphous InGaZnO₄, ZnGa₂O₄ and ZnAl₂O₄, seven separations of O 1s from a metal's line, less the same in that metal's own oxide, were 92% (0.23 eV) off in r²SCAN, which misses that bar, though the sources themselves scatter by 0.1 to 0.3 eV. The shifts of metal–metal bonds in GaSe and InSe had the right sign and were 33% too small, but are too few for a test. No shift at a vacancy or a hydride was checked.", "series": "XPS shifts: oxygen vacancies in amorphous Ga–Zn oxide (Ga:Zn = 2:1)", "cell": {"name": "cell 1, site 114", "atoms_with_no_defect": "Ga48 Zn24 O96", "side_Å": 12.83, "film's_density_g/cm³": 5.08}, "charge": "0", "metals_about_the_vacant_site_in_the_perfect_film": "Ga3", "atoms_within_4_Å_of_the_defect_or_described_below,_by_their_numbers_in_this_cell,_xyz_in_Å": "the vacant site: 0.00 0.00 0.00; Ga 32: 1.01 -0.28 1.00; Ga 45: -0.09 1.42 -0.65; Ga 20: -1.54 -1.60 0.44; O 86: -0.04 -1.90 1.46; O 159: 1.49 0.95 -1.96; O 84: -1.83 1.93 0.23; O 147: -1.45 -2.14 -1.30; O 109: -1.06 1.31 -2.37; O 139: -2.46 -0.39 1.57; O 108: 1.32 0.56 2.61; O 133: 2.80 -1.01 0.98; O 149: 0.55 3.15 -0.22; O 136: 1.87 -2.33 -1.45; Ga 30: -2.28 1.48 1.96; Zn 58: 0.22 -2.39 -2.38; Ga 33: 0.39 0.87 -3.44; O 91: 3.43 1.63 -0.11; O 112: -0.95 2.15 3.03; O 161: 0.21 -0.97 -3.79; Ga 27: 3.29 1.23 -1.90; Zn 63: -0.03 0.63 3.95; Zn 60: 2.40 3.18 0.41", "atoms": [{"line": "O 1s of atom 133", "is": "the most changed O within 4 Å", "neighbours_(and_how_many_O_each_metal_has)": "Ga at 1.85 Å (4 O), Ga at 1.86 Å (4 O), Ga at 1.93 Å (3 O)", "from_the_defect_Å": 3.13, "in_the_perfect_film": "Ga at 1.84 Å (4 O), Ga at 1.87 Å (4 O), Ga at 1.88 Å (4 O)", "moved_from_there_Å": 0.21, "initial-state_shift_in_r²SCAN_eV": 0.25, "of_which_the_change_from_the_perfect_film_eV": -0.32, "shift_with_the_hole_eV": {"r²SCAN": 0.27, "LAK": 0.27, "HSE06": 0.29}}, {"line": "Ga 2p of atom 32", "is": "a metal with a share of the trapped electrons", "neighbours": "O at 1.84, 1.93 and 1.99 Å; nearest metal Ga at 2.61 Å", "from_the_defect_Å": 1.45, "in_the_perfect_film": "O at 1.79, 1.84, 1.84 and 1.91 Å; nearest metal Ga at 2.77 Å", "moved_from_there_Å": 0.46, "s_electrons_gained_in_r²SCAN": 0.1, "initial-state_shift_in_r²SCAN_eV": 0.16, "of_which_the_change_from_the_perfect_film_eV": -0.06, "shift_with_the_hole_eV": {"r²SCAN": -0.34, "LAK": -0.32, "HSE06": -0.35}}, {"line": "Ga 2p of atom 45", "is": "a metal with a share of the trapped electrons", "neighbours": "O at 1.90, 1.98, 2.01 and 2.11 Å; nearest metal Ga at 2.61 Å", "from_the_defect_Å": 1.56, "in_the_perfect_film": "O at 1.86, 1.86, 1.90, 2.00 and 2.04 Å; nearest metal Ga at 2.83 Å", "moved_from_there_Å": 0.33, "s_electrons_gained_in_r²SCAN": 0.07, "initial-state_shift_in_r²SCAN_eV": 0.16, "of_which_the_change_from_the_perfect_film_eV": 0.2, "shift_with_the_hole_eV": {"r²SCAN": -0.31, "LAK": -0.29, "HSE06": -0.32}}], "other_atoms_within_4_Å": {"columns": "the atom (and its neighbours), its distance from the defect in Å, its initial-state shift in r²SCAN, and the change in that from the perfect film, in eV", "rows": ["Ga 20 (4 O) 2.26 1.19 0.43", "O 86 (Ga3) 2.40 0.71 0.07", "O 159 (Ga3) 2.64 -0.50 0.03", "O 84 (Ga3) 2.67 -0.02 0.00", "O 147 (Ga2Zn) 2.89 0.91 0.21", "O 109 (Ga3) 2.91 -0.19 -0.09", "O 139 (Ga3) 2.94 0.99 0.06", "O 108 (Ga2Zn) 2.98 -0.78 -0.26", "O 149 (Ga2Zn) 3.21 -0.17 -0.16", "O 136 (GaZn2) 3.32 -0.62 -0.01", "Ga 30 (4 O) 3.35 0.12 -0.04", "Zn 58 (4 O) 3.38 0.12 0.04", "Ga 33 (4 O) 3.57 -0.25 -0.07", "O 91 (Ga2Zn) 3.80 -0.04 -0.15", "O 112 (Ga2Zn) 3.84 -0.50 -0.07", "O 161 (Ga2Zn) 3.92 0.15 0.03", "Ga 27 (4 O) 4.00 -0.34 -0.07", "Zn 63 (4 O) 4.00 0.05 -0.08", "Zn 60 (4 O) 4.00 -0.09 -0.07"]}, "initial-state_shifts_in_r²SCAN_of_the_cell's_95_O": {"mean_change_from_the_perfect_film_of_the_13_within_4_Å_eV": -0.05, "greatest_eV": {"here": 1.41, "at_the_same_sites_in_the_perfect_film": 0.99}, "number_over_+0.8_eV": {"here": 7, "at_the_same_sites_in_the_perfect_film": 5}}, "mean_seconds_for_one_hole_on_16_vCPUs,_with_the_last_two_starting_from_r²SCAN's_orbitals": {"the start in PBEsol": 204, "r²SCAN": 246, "LAK": 260, "HSE06": 2431}, "run_times": ["r²SCAN ground state, with core levels and field gradients, in VASP, 2 runs (167 to 168 atoms): 493 to 550 s each on 16 vCPUs (Intel Xeon).", "single points with a core hole in r²SCAN, then LAK, then HSE06, in VASP, 3 runs (167 atoms): 2,267 to 3,601 s each on 16 vCPUs (AMD EPYC).", "LAK ground state, with core levels and field gradients, in VASP (167 atoms): 790 s on 16 vCPUs (AMD EPYC).", "HSE06 ground state, with core levels and field gradients, in VASP (167 atoms): 2,924 s on 16 vCPUs (Intel Xeon)."]}